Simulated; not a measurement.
{"series": "Core levels after a step on hydroxylated monoclinic HfO₂(-111), with 2.3 terminal OH and 2.3 bridging OH per nm²: MMe₃ binds at O–H and loses Me as CH₄", "what_changes": "the central atom M", "about": "These values are gathered from the members' own records, and the series may have further members that aren't given here. A pair of members is compared in the methods that have both. The methods disagree on it if two put it in opposite orders, each by more than any stated margin, and it's otherwise too close to tell if one is within that margin. Signs are counted likewise. A percentage is null where the mean size is within the margin. Agreement between methods doesn't show that they're right.", "quantities": [{"quantity": "C 1s binding energy from the clean face's vacuum level, in eV", "methods_and_checks": ["Plane-wave PAW DFT in VASP 6.6.1, as the difference of total energies with and without a core hole, corrected on a surface for the hole's periodic images. Each functional takes the same structure, which r²SCAN+rVV10 in our DFT code relaxed, mostly from a learned potential's proposal. Each element's binding energies are tied to one measured line, so the functionals' agreement on their size shows little, and it's their changes between members that test them. The runs have a frozen core, and on our test molecules r²SCAN's 2p shifts of Al, Si, P and S were on average 6 to 7% larger than all-electron PySCF's, by up to 0.6 eV, and some metals' were off by as large a share or more. A small shift whose initial- and final-state parts nearly cancel can be off by a larger one. A member with unlike atoms of an element gives the sort that its note names. Unless the quantity names an element, that atom can be of another element from one member to the next, as the one that binds comes first. Outside metals each face has its own zero, its vacuum level, so a change of binding energy between faces includes that of their potentials, and spectra wouldn't show it as it stands. Members can differ in their site and coverage, and their own records have the known errors."], "members": [{"member": "Al (monomer)", "note": "1s of C in C2H6Al, bonded to 3 H and Al, and to Hf of the surface; its sort is unchecked against measurements", "r²SCAN": 288.67, "HSE06": 288.72, "PBEsol": 288.72}, {"member": "In", "note": "1s of C in C2H6In, bonded to 3 H and In; its sort is unchecked against measurements", "r²SCAN": 288.85, "HSE06": 288.91, "PBEsol": 288.94}], "agreement": {"margin": 0.1, "all methods": {"on_each_member's_sign": {"agree": 2, "disagree": 0}, "on_each_pair's_order": {"agree": 1, "disagree": 0}}, "HSE06 against r²SCAN": {"on_each_member's_sign": {"agree": 2, "disagree": 0}, "on_each_pair's_order": {"agree": 1, "disagree": 0}, "mean_difference": 0.055, "mean_absolute_difference_as_percent_of_the_mean_size": 0.0, "mean_absolute_difference_in_changes_between_members_as_percent_of_their_mean_size": 5.6}, "PBEsol against r²SCAN": {"on_each_member's_sign": {"agree": 2, "disagree": 0}, "on_each_pair's_order": {"agree": 1, "disagree": 0}, "mean_difference": 0.07, "mean_absolute_difference_as_percent_of_the_mean_size": 0.0, "mean_absolute_difference_in_changes_between_members_as_percent_of_their_mean_size": 22.2}}}, {"quantity": "shift from the substrate's own line, of a surface atom that the species has changed, in eV", "methods_and_checks": ["Plane-wave PAW DFT in VASP 6.6.1, as the difference of total energies with and without a core hole, corrected on a surface for the hole's periodic images. Each functional takes the same structure, which r²SCAN+rVV10 in our DFT code relaxed, mostly from a learned potential's proposal. Each element's binding energies are tied to one measured line, so the functionals' agreement on their size shows little, and it's their changes between members that test them. The runs have a frozen core, and on our test molecules r²SCAN's 2p shifts of Al, Si, P and S were on average 6 to 7% larger than all-electron PySCF's, by up to 0.6 eV, and some metals' were off by as large a share or more. A small shift whose initial- and final-state parts nearly cancel can be off by a larger one. A member with unlike atoms of an element gives the sort that its note names. Unless the quantity names an element, that atom can be of another element from one member to the next, as the one that binds comes first. Outside metals each face has its own zero, its vacuum level, so a change of binding energy between faces includes that of their potentials, and spectra wouldn't show it as it stands. Members can differ in their site and coverage, and their own records have the known errors."], "members": [{"member": "Al (monomer)", "note": "1s of surface O bonded to 2 Hf, and to Al of the species; its sort is unchecked against measurements", "r²SCAN": -0.03, "HSE06": -0.04, "PBEsol": -0.07}, {"member": "In", "note": "1s of surface O bonded to 2 Hf, and to In of the species; its sort is unchecked against measurements", "r²SCAN": -0.35, "HSE06": -0.36, "PBEsol": -0.35}], "agreement": {"margin": 0.1, "all methods": {"on_each_member's_sign": {"agree": 1, "disagree": 0, "too_close_to_tell": 1}, "on_each_pair's_order": {"agree": 1, "disagree": 0}}, "HSE06 against r²SCAN": {"on_each_member's_sign": {"agree": 1, "disagree": 0, "too_close_to_tell": 1}, "on_each_pair's_order": {"agree": 1, "disagree": 0}, "mean_difference": -0.01, "mean_absolute_difference_as_percent_of_the_mean_size": 5.3, "mean_absolute_difference_in_changes_between_members_as_percent_of_their_mean_size": 0.0}, "PBEsol against r²SCAN": {"on_each_member's_sign": {"agree": 1, "disagree": 0, "too_close_to_tell": 1}, "on_each_pair's_order": {"agree": 1, "disagree": 0}, "mean_difference": -0.02, "mean_absolute_difference_as_percent_of_the_mean_size": 10.5, "mean_absolute_difference_in_changes_between_members_as_percent_of_their_mean_size": 12.5}}}]}